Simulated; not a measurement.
{"formula": "Y3Sc2Mg2", "space_group": "Cmmm", "property": "relaxed structure and formation energy", "method": {"name": "r²SCAN", "program": "dft", "known_error": "On alloys and other crystals with few anions or none in our tests, it missed measured formation enthalpies by 0.05 eV per atom and volumes by 1.5% on average. Its competing phases and elements may have used any of our builds. Put on one zero, their energies agreed within 0.13 meV per atom in nine of ten, but about one magnetic run in fifty ended in another state."}, "notes": ["A learned potential took the relaxation's first steps, and DFT finished it. No distortion of lower symmetry was looked for, except any that an order of spins or orbitals brings, so the crystal may be unstable against one.", "The hull is built from a list of measured and predicted phases of these elements, in the same method. Most of those were relaxed by a learned potential and then loosely by DFT, which in a few left the potential's cell as it was.", "In our tests the cohesive energies of 22 transition metals missed by 0.4 eV per atom on average, and a compound carries its elements' errors in proportion.", "The states at the Fermi level are averaged over about 0.1 eV.", "A label such as Y1 counts that element's sites, in the structure's order.", "The formation energy is relative to hcp Y (ferromagnetic in r²SCAN, unlike the real metal; the moments lower that metal by about 40 meV per Y atom), hcp Sc (ferromagnetic in r²SCAN, unlike the real metal; the moments lower that metal by about 40 meV per Sc atom) and hcp Mg.", "Our list of phases has no other structure of this formula, so none was compared."], "caution": "Some of these results are doubtful; see the notes after them.", "structure": {"cell": {"a": 5.085, "b": 22.625, "c": 3.419}, "sites": [["Y", "2a", 0, 0, 0], ["Y", "4i", 0, 0.1539, 0], ["Sc", "4j", 0, 0.2844, 0.5], ["Mg", "4j", 0, 0.4279, 0.5]], "relaxed_in": "r²SCAN", "before_relaxation": {"source": "a calculated one from the Alexandria database", "space_group": "Cmmm", "cell": {"a": 5.051, "b": 22.488, "c": 3.423}, "sites": [["Y", "2a", 0, 0, 0], ["Y", "4i", 0, 0.1541, 0], ["Sc", "4j", 0, 0.285, 0.5], ["Mg", "4j", 0, 0.4277, 0.5]]}}, "values": {"formation_energy_eV_per_atom": 0.016, "energy_above_hull_meV_per_atom": 80, "cohesive_energy_eV_per_atom": 3.39, "band_gap_eV": 0.0, "states_at_fermi_level_per_eV_per_atom": 0.7, "unenhanced_sommerfeld_coefficient_mJ_per_K2_per_mol_of_atoms": 1.65, "density_g_per_cm3": 3.42, "volume_Å3_per_atom": 28.1, "magnetic_order": "antiferromagnetic", "kind_of_order_is_decided_in_this_method": true, "net_moment_μB_per_formula_unit": 0.0, "dimensions_of_bonding": 3, "is_polar": false, "nearest_neighbours_Å": {"Sc–Sc": 2.98, "Sc–Mg": 3.25, "Y–Sc": 3.37, "Y–Y": 3.42}, "neighbours": {"Y1": "4 Y (2 at 3.42 and 2 at 3.48 Å) and 8 Mg at 3.47 Å [cuboctahedron]", "Y2": "6 Sc (4 at 3.37 and 2 at 3.41 Å), 3 Y (2 at 3.42 and 1 at 3.48 Å) and 4 Mg at 3.58 Å", "Sc": "4 Sc (2 at 2.98 and 2 at 3.42 Å), 1 Mg at 3.25 Å and 6 Y (4 at 3.37 and 2 at 3.41 Å)", "Mg": "1 Sc at 3.25 Å, 3 Mg (1 at 3.26 and 2 at 3.42 Å) and 8 Y (4 at 3.47 and 4 at 3.58 Å) [cuboctahedron]"}, "lowest_mixture_of_other_formulas": [{"formula": "YMg", "space_group": "Pm-3m", "share_of_atoms": 0.571, "formation_energy_eV_per_atom": -0.112, "structure_is_from": "the Materials Project"}, {"formula": "Sc", "share_of_atoms": 0.286}, {"formula": "Y", "share_of_atoms": 0.143}], "energy_above_that_mixture_meV_per_atom": 80}, "notes_on_the_results": {"notes": ["Only some starts reach its moments, and DFT often gives such a metal moments that the real one lacks, so this one's may not be real."]}, "run_times": {"relaxation_and_ground_state": ["The learned potential PET-MAD, first guess at the structure, which DFT may not use (7 atoms): 19 s on 4 vCPUs (AMD EPYC).", "r²SCAN single point, 7 runs (7 atoms): from 7 s (224 k-points, light settings) to 95 s (224 k-points, spin-polarised, light settings) on 4 vCPUs, summing to 3.4 min.", "r²SCAN single point, 8 runs (spin-polarised): from 16 s (14 atoms, 112 k-points, light settings) to 2.4 min (14 atoms, 264 k-points) on 16 vCPUs, summing to 5.4 min.", "r²SCAN relaxation, 2 runs (spin-polarised): 17 s (7 atoms, 192 k-points, 5 steps) and 44 s (14 atoms, 108 k-points, 4 steps) on 16 vCPUs (AMD EPYC).", "r²SCAN single point with band energies (14 atoms, 264 k-points, bands at 183 k-points, spin-polarised): 66 s on 16 vCPUs (AMD EPYC).", "Together these used 2.3 vCPU-hours."]}}